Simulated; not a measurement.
{"formula": "ZrRuPtIn", "space_group": "F-43m", "property": "orbital make-up of the electronic states", "method": {"name": "r²SCAN, with Löwdin's projections of the states", "program": "our DFT code", "known_error": "In our tests on 61 crystals, our DFT code and VASP agreed within 0.05 eV on a centre and 1 point on a share nine times in ten, but another choice of orbitals often changes a share by 10 to 60% of itself, and typically moves a centre by 0.1 eV, or by 0.3 for an early metal's d and 0.7 for a metal's p."}, "notes": ["Our DFT code projects the states on free atoms' orbitals, made orthogonal by Löwdin's method, and our own script averages over energy, so counts and shares are approximate.", "A shell's centre is the mean energy of the middle 80% of its filled states, over all its element's atoms, and its marks are the means around their 10% and 90% points. Its count includes its share of the bonds, so a formally empty shell has one too.", "Energies are from the Fermi level, and states are counted down to −12 eV, or −17 for Zr 4d, In 5s and In 5p. A shell may have gaps between its marks, so its centre is a mean and needn't be a level. Weight in a distant band can pull a mark far out, and the centre too.", "Densities of states are of both spins, and are converged to about 5%, except beside narrow peaks and in dips. Those at the Fermi level are averaged over about 0.1 eV, so beside a steep edge they take in its tail.", "The rest of the states lies in shells that aren't named, such as most elements' outer s, or in no orbital, as between the atoms. Most metals' empty p shells aren't projected on, so their neighbours' counts and shares take in part of that weight.", "These states are calculated without spin–orbit coupling, which would split In 5p and Pt 5d.", "The remaining notes are on the crystal's structure and ground state.", "The magnetic orders were compared without spin–orbit coupling, which is strong on Ru, and can change which is lowest.", "r²SCAN can give a metal moments that are too large, or that the real one lacks, and can choose the wrong order."], "values": {"filled_shells": {"Zr 4d": {"electrons_per_atom": 2.9, "centre_eV": -3.26, "lower_mark_eV": -6.0, "upper_mark_eV": -1.0}, "Ru 4d": {"electrons_per_atom": 7.5, "centre_eV": -2.3, "lower_mark_eV": -4.6, "upper_mark_eV": -1.2}, "Pt 5d": {"electrons_per_atom": 8.9, "centre_eV": -4.24, "lower_mark_eV": -5.4, "upper_mark_eV": -2.4}, "In 5s": {"electrons_per_atom": 1.1, "centre_eV": -7.03, "lower_mark_eV": -8.6, "upper_mark_eV": -2.3}, "In 5p": {"electrons_per_atom": 2.3, "centre_eV": -3.85, "lower_mark_eV": -6.2, "upper_mark_eV": -1.1}}, "states_at_the_fermi_level_per_eV_per_atom": 0.39, "mean_states_per_eV_per_atom_in_ranges_from_the_fermi_level": {"−1.5 to 0 eV": 0.46, "−0.3 to 0 eV": 0.38, "0 to 0.3 eV": 0.47, "0 to 1.5 eV": 0.62}, "shares_at_the_fermi_level_percent": {"Ru 4d": 29, "Zr 4d": 25, "Pt 5d": 20, "In 5p": 14, "In 5s": 2, "the rest": 10}, "states_at_the_fermi_level_per_eV_per_atom_of_its_element": {"Zr 4d": 0.39, "Ru 4d": 0.46, "Pt 5d": 0.31, "In 5s": 0.032, "In 5p": 0.21}}, "structure": {"cell": {"a": 6.536}, "sites": [["Zr", "4a", 0, 0, 0], ["Ru", "4c", 0.25, 0.25, 0.25], ["Pt", "4d", 0.75, 0.75, 0.75], ["In", "4b", 0.5, 0.5, 0.5]], "relaxed_in": "r²SCAN", "starting_structure": "a calculated one from the Alexandria database"}, "ground_state": {"method": "r²SCAN", "program": "our DFT code", "energy_above_hull_meV_per_atom": 74, "magnetic_order": "antiferromagnetic"}, "notes_on_the_results": {"notes": ["Within 1.5 eV of the Fermi level the density of states, per eV and atom and averaged over about 0.1 eV, is highest (1.36) at the lower end of that range. Within 1.5 eV of the Fermi level it is lowest (0.084) at −0.80 eV."]}, "run_times": {"this_property": ["Our DFT code, r²SCAN single point with density of states (8 atoms, 384 k-points, 1,960-point k-mesh for the density of states, spin-polarised): 52 s on 16 vCPUs (Intel Xeon)."]}}